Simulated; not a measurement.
{"material": "amorphous SiO₂/largely crystalline HfO₂ with an oxide layer of 50% In and 50% Li", "family": "dipole layers between amorphous silica and largely crystalline hafnia", "design": {"dopant": "Li", "codopant": "In", "share": 50}, "added_cations_1e14_per_cm2": {"In": 3.63, "Li": 3.63}, "method": "Learned potentials made this structure. NEP89 quenched the two films, and PET-MAD relaxed them, and then, with every mass set to 25 u, melted the middle of the stack at 5000 K, held it at 3200 K for 4.5 ps, cooled it to 1400 K in 9 ps and then to 100 K, and relaxed it. r²SCAN at 500 eV (PAW, Γ point, dipole correction) then relaxed it for up to 12 steps, towards 0.12 eV/Å. Atoms tagged 0 stayed where the potentials put them, and those tagged 2 moved as one body. The undoped stacks' and crystalline oxides' values were calculated beforehand in the DFT code, with the same PAW files. A threshold shift is the vacuum step of a blank, which is the same stack with a layer of HfO₂, less this stack's.", "check_against_measurements": "This method missed its check: for six elements, differences between mean shifts were 0.32 V off, where 0.25 was allowed and predicting no change gives 0.44. That supports a large change's direction, and not its size. The other quantities are unchecked. No measured shift was compared for In. No measured shift was compared for Li.", "limits": "There is no silicon channel, gate metal or fixed charge, and the layer was put at the interface by hand. The potentials have no explicit long-range electrostatics. PET-MAD's energies favour large dipoles more than r²SCAN's do, so it probably exaggerates differences between layers. The slab's free faces can set its gap. The melt's height is fixed by an assumed volume for each oxide, which the added thickness mostly repeats.", "note": "This is one small glass. Its step scatters from glass to glass by 0.6 to 1.2 V, depending on the layer, so only the mean of many is a prediction. A state's shares are as the DFT code divides it among the atoms, and another division would give other shares.", "zero_of_the_shifts": "The blank only adds HfO₂ to HfO₂, which should shift nothing, yet its vacuum step lies 0.26 ± 0.05 V from that of the stack with no layer, for an unknown cause. So the zero of these shifts is unsure by about that much, and those from the blank were mostly more negative than the measured ones.", "threshold_shift_of_all_cells_V": {"mean": -0.662, "standard_error": 0.074, "cells": 127, "mean_from_the_stack_with_no_layer": -0.394}, "r2SCAN": {"vacuum_step_hafnia_less_silica_eV": -2.509, "slab_gap_eV": 3.405, "highest_filled_state_shares": {"O": 0.94, "Si": 0.03, "Hf": 0.0, "Li": 0.01, "In": 0.0}, "lowest_empty_state_shares": {"O": 0.49, "Si": 0.04, "Hf": 0.04, "Li": 0.01, "In": 0.42}, "threshold_shift_V": 1.558, "largest_force_left_eV_per_angstrom": 0.073, "dopants": {"In": {"effective_coordination_number": 4.6, "oxygen_bond_angstrom": 2.11, "share_of_its_oxygens_on_Si": 0.37, "share_of_its_oxygens_on_Hf": 0.68}, "Li": {"effective_coordination_number": 3.31, "oxygen_bond_angstrom": 1.978, "share_of_its_oxygens_on_Si": 0.5, "share_of_its_oxygens_on_Hf": 0.57}}, "Si_O_Si_bridges": 41, "oxygens_on_one_Si": 14, "O_O_bonds": 0}, "structure_from_the_learned_potentials": {"cell_angstrom": [10.5, 10.5, 28.0], "elements": "O O O O Si O O Si O O O Si O O Si O O Si O O O O O O O O O O Si O Si O Si O O Si O Si O O O O Si O Si O O Si O O Si Si Si O O Si O O O O O Si Si O Si Si O Si Si Si O O O O O O O O O O Hf Hf Hf Hf Hf O Hf O O Hf Hf O O O O O O O O Hf O O O Hf Hf O Hf O O Hf Hf O Hf O O Hf O O O O O O Hf O O Hf Hf Hf O O Hf Hf Hf O Hf O O O O O O O O O Li O O In O In O Li O Li O O O In Li In", "tags": "0100001010110000100011001011011001110111011010101010100011111110001101102121212122212111221212222211221212211112222121111221121121112222111112211111111111111111", "positions_angstrom": [[1.927, 1.31, 7.526], [6.491, 8.078, 18.266], [3.949, 4.829, 5.755], [0.362, 1.265, 5.405], [1.901, 1.433, 5.893], [4.692, 8.739, 5.271], [5.165, 1.511, 11.637], [2.369, 4.428, 5.885], [3.267, 2.16, 15.138], [0.579, 6.617, 7.329], [6.007, 6.288, 14.873], [4.881, 1.952, 15.509], [9.398, 4.539, 7.106], [5.057, 4.369, 7.956], [8.849, 8.543, 5.95], [2.846, 0.21, 5.379], [9.635, 3.19, 12.652], [0.757, 1.27, 8.642], [10.086, 7.746, 5.229], [2.122, 8.178, 5.75], [7.009, 10.438, 12.686], [9.957, 5.741, 9.172], [7.41, 8.107, 5.318], [7.438, 3.297, 8.331], [5.45, 1.184, 14.231], [5.612, 6.641, 6.564], [4.787, 7.915, 9.395], [0.956, 0.03, 9.663], [5.364, 5.053, 6.525], [2.497, 4.787, 10.339], [4.128, 0.882, 10.528], [6.166, 9.104, 7.389], [8.04, 3.655, 6.854], [3.414, 2.279, 10.045], [0.548, 1.221, 13.856], [8.73, 6.906, 8.79], [9.86, 1.13, 7.838], [8.234, 3.895, 13.125], [7.12, 2.717, 12.866], [0.859, 2.722, 9.416], [2.357, 2.89, 5.331], [0.5, 9.743, 12.119], [6.24, 1.356, 12.835], [6.804, 4.389, 6.044], [2.105, 3.236, 10.364], [1.598, 4.3, 7.34], [3.026, 10.402, 11.227], [5.981, 8.136, 6.081], [7.758, 7.876, 13.359], [1.528, 5.65, 5.13], [0.148, 10.14, 13.65], [9.491, 1.085, 6.251], [6.458, 4.508, 8.936], [8.904, 10.156, 5.799], [3.611, 9.394, 7.577], [0.962, 7.053, 5.811], [5.679, 3.286, 15.771], [8.685, 7.698, 10.218], [7.373, 5.938, 8.652], [7.954, 5.257, 12.28], [5.955, 4.467, 10.42], [7.594, 9.42, 13.821], [1.603, 9.638, 10.872], [8.875, 8.168, 7.525], [4.966, 9.235, 8.468], [0.256, 5.11, 7.844], [1.82, 8.075, 10.614], [2.905, 3.581, 14.389], [3.306, 9.262, 5.977], [0.576, 2.654, 13.054], [4.99, 0.102, 9.401], [8.444, 2.309, 6.031], [2.607, 6.631, 22.808], [2.285, 5.388, 19.224], [2.603, 1.382, 22.811], [1.608, 2.669, 11.836], [6.105, 9.071, 22.866], [9.404, 2.684, 18.447], [4.352, 1.421, 20.856], [2.673, 7.094, 14.431], [9.606, 5.26, 21.336], [4.355, 2.674, 22.441], [0.856, 7.923, 22.438], [7.965, 6.337, 15.066], [7.854, 7.924, 22.438], [0.921, 5.832, 16.902], [0.843, 6.87, 18.75], [4.297, 8.841, 17.302], [7.854, 1.424, 20.856], [0.855, 2.673, 22.439], [0.637, 1.68, 18.702], [2.606, 9.072, 22.87], [1.292, 3.568, 14.202], [0.857, 4.145, 21.05], [0.851, 1.423, 20.854], [2.606, 3.823, 22.868], [9.604, 6.628, 22.808], [7.852, 6.674, 20.854], [3.964, 3.33, 18.082], [4.278, 6.025, 13.961], [6.103, 6.63, 22.808], [9.605, 3.819, 22.862], [1.337, 2.991, 17.393], [2.608, 0.01, 21.342], [0.925, 7.27, 15.221], [6.105, 1.381, 22.811], [6.105, 5.26, 21.337], [9.545, 8.077, 18.893], [9.663, 5.536, 19.18], [9.643, 9.368, 17.379], [4.598, 1.656, 18.796], [7.855, 9.397, 21.05], [6.105, 0.01, 21.341], [9.606, 9.068, 22.862], [6.106, 3.822, 22.865], [7.9, 1.454, 18.774], [4.353, 6.671, 20.851], [9.083, 10.044, 14.085], [2.604, 7.988, 19.086], [2.687, 0.667, 19.069], [6.153, 5.689, 19.244], [4.355, 4.145, 21.051], [4.355, 7.922, 22.438], [9.644, 0.204, 19.215], [4.898, 0.91, 16.807], [7.856, 2.674, 22.439], [6.132, 9.648, 17.014], [7.978, 6.675, 18.685], [4.355, 9.395, 21.052], [0.718, 0.347, 17.155], [2.55, 4.587, 17.402], [4.546, 7.265, 18.755], [9.607, 0.01, 21.339], [0.859, 9.396, 21.052], [2.606, 5.26, 21.338], [7.855, 4.146, 21.049], [4.576, 6.526, 12.116], [8.358, 4.401, 14.657], [6.075, 0.196, 19.14], [0.933, 8.282, 17.118], [6.399, 2.746, 18.632], [9.605, 1.378, 22.811], [0.854, 6.671, 20.854], [8.862, 7.818, 16.304], [1.3, 1.714, 15.784], [0.918, 9.23, 14.714], [6.655, 9.358, 15.148], [9.165, 6.954, 12.02], [3.866, 4.07, 13.201], [2.447, 9.594, 17.676], [7.741, 5.503, 17.044], [4.728, 3.59, 11.428], [10.021, 6.648, 13.936], [9.712, 4.353, 17.614], [4.263, 5.931, 17.411], [3.18, 4.75, 15.459], [7.976, 0.123, 17.211], [5.883, 4.465, 17.433], [6.327, 5.944, 11.418], [3.403, 6.764, 10.422]]}, "structure_after_r2SCAN": {"cell_angstrom": [10.5, 10.5, 28.0], "elements": "O O O O Si O O Si O O O Si O O Si O O Si O O O O O O O O O O Si O Si O Si O O Si O Si O O O O Si O Si O O Si O O Si Si Si O O Si O O O O O Si Si O Si Si O Si Si Si O O O O O O O O O O Hf Hf Hf Hf Hf O Hf O O Hf Hf O O O O O O O O Hf O O O Hf Hf O Hf O O Hf Hf O Hf O O Hf O O O O O O Hf O O Hf Hf Hf O O Hf Hf Hf O Hf O O O O O O O O O Li O O In O In O Li O Li O O O In Li In", "tags": "0100001010110000100011001011011001110111011010101010100011111110001101102121212122212111221212222211221212211112222121111221121121112222111112211111111111111111", "positions_angstrom": [[1.927, 1.31, 7.526], [6.924, 8.37, 17.977], [3.949, 4.829, 5.755], [0.362, 1.265, 5.405], [1.901, 1.433, 5.893], [4.692, 8.739, 5.271], [5.254, 1.644, 11.501], [2.369, 4.428, 5.885], [3.557, 2.392, 14.862], [0.579, 6.617, 7.329], [6.356, 6.464, 14.602], [5.167, 2.202, 15.245], [9.398, 4.539, 7.106], [5.057, 4.369, 7.956], [8.849, 8.543, 5.95], [2.846, 0.21, 5.379], [9.886, 3.354, 12.433], [0.757, 1.27, 8.642], [10.086, 7.746, 5.229], [2.122, 8.178, 5.75], [7.08, 10.482, 12.377], [9.974, 5.751, 9.184], [7.41, 8.107, 5.318], [7.438, 3.297, 8.331], [5.779, 1.354, 14.047], [5.612, 6.641, 6.564], [4.804, 7.917, 9.369], [0.976, 0.02, 9.64], [5.364, 5.053, 6.525], [2.541, 4.837, 10.187], [4.219, 0.955, 10.419], [6.166, 9.104, 7.389], [8.04, 3.655, 6.854], [3.506, 2.318, 9.855], [0.76, 1.405, 13.746], [8.741, 6.928, 8.736], [9.86, 1.13, 7.838], [8.456, 3.985, 12.942], [7.388, 2.785, 12.583], [0.884, 2.724, 9.412], [2.357, 2.89, 5.331], [0.666, 9.816, 12.106], [6.447, 1.462, 12.584], [6.804, 4.389, 6.044], [2.213, 3.27, 10.22], [1.598, 4.3, 7.34], [3.122, 10.472, 11.129], [5.981, 8.136, 6.081], [8.183, 8.068, 13.141], [1.528, 5.65, 5.13], [0.221, 10.377, 13.541], [9.491, 1.085, 6.251], [6.486, 4.543, 8.904], [8.904, 10.156, 5.799], [3.611, 9.394, 7.577], [0.962, 7.053, 5.811], [5.881, 3.585, 15.472], [8.69, 7.745, 10.139], [7.398, 5.957, 8.58], [8.181, 5.439, 12.244], [6.04, 4.592, 10.404], [7.794, 9.581, 13.539], [1.71, 9.681, 10.826], [8.875, 8.168, 7.525], [4.966, 9.235, 8.468], [0.256, 5.11, 7.844], [1.869, 8.096, 10.632], [3.147, 3.816, 14.143], [3.306, 9.262, 5.977], [0.799, 2.817, 12.912], [5.076, 0.121, 9.345], [8.444, 2.309, 6.031], [3.083, 7.0, 22.52], [2.782, 5.756, 18.95], [3.079, 1.75, 22.522], [1.874, 2.731, 11.74], [6.581, 9.44, 22.578], [9.875, 2.976, 18.118], [4.828, 1.79, 20.568], [2.953, 7.442, 14.281], [10.082, 5.628, 21.048], [4.832, 3.043, 22.152], [1.332, 8.292, 22.15], [8.32, 6.441, 14.707], [8.33, 8.293, 22.15], [1.282, 6.069, 16.684], [1.286, 7.208, 18.483], [4.735, 9.096, 17.017], [8.33, 1.792, 20.567], [1.332, 3.042, 22.151], [1.092, 1.94, 18.422], [3.082, 9.44, 22.582], [1.523, 3.756, 14.031], [1.333, 4.514, 20.762], [1.327, 1.791, 20.566], [3.082, 4.191, 22.58], [10.08, 6.997, 22.52], [8.329, 7.042, 20.565], [4.416, 3.678, 17.922], [4.545, 6.288, 13.829], [6.58, 6.999, 22.52], [10.082, 4.188, 22.573], [1.838, 3.249, 17.145], [3.084, 0.378, 21.053], [1.191, 7.426, 15.036], [6.581, 1.75, 22.522], [6.581, 5.629, 21.049], [9.982, 8.411, 18.484], [10.11, 5.87, 18.913], [10.111, 9.604, 16.857], [5.055, 1.972, 18.516], [8.331, 9.765, 20.762], [6.581, 0.379, 21.052], [10.082, 9.437, 22.573], [6.582, 4.19, 22.577], [8.396, 1.723, 18.455], [4.829, 7.04, 20.563], [9.138, 10.471, 13.804], [3.072, 8.318, 18.825], [3.151, 0.959, 18.817], [6.607, 5.995, 18.947], [4.831, 4.513, 20.763], [4.831, 8.291, 22.15], [10.109, 0.535, 18.944], [5.215, 1.182, 16.558], [8.332, 3.043, 22.151], [6.541, 9.945, 16.762], [8.436, 6.993, 18.356], [4.831, 9.763, 20.763], [1.194, 0.623, 16.864], [2.987, 4.869, 17.175], [4.976, 7.529, 18.436], [10.083, 0.378, 21.05], [1.335, 9.765, 20.764], [3.082, 5.628, 21.05], [8.331, 4.515, 20.761], [4.76, 6.772, 11.996], [8.597, 4.427, 14.493], [6.546, 0.516, 18.856], [1.441, 8.522, 16.863], [6.877, 3.007, 18.241], [10.082, 1.746, 22.523], [1.33, 7.039, 20.566], [9.319, 7.95, 15.971], [1.652, 2.006, 15.544], [0.756, 9.452, 14.742], [6.928, 9.494, 14.909], [9.55, 7.03, 11.787], [4.083, 4.336, 12.962], [2.914, 9.898, 17.397], [8.179, 5.752, 16.754], [4.83, 3.656, 11.318], [10.389, 6.685, 13.681], [10.12, 4.679, 17.32], [4.7, 6.211, 17.059], [3.396, 5.012, 15.192], [8.434, 0.36, 16.896], [6.335, 4.742, 17.113], [6.521, 6.176, 11.242], [3.462, 6.759, 10.38]]}, "run_times": ["melt and quench of 2 cells with the learned potential PET-MAD, 64 runs (160 atoms): 4,083 to 8,524 s each on 4 vCPUs (AMD EPYC).", "r²SCAN relaxation, 127 runs (160 atoms): 105 to 904 s each on 16 vCPUs (AMD EPYC, Intel Xeon).", "HSE06 single point, 4 runs (160 atoms): 442 to 1,433 s each on 16 vCPUs (AMD EPYC, Intel Xeon)."]}